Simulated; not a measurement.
{"material": "amorphous Si₀.₆Ca₀.₄O₁.₆ on GaP", "family": "amorphous insulators on silicon, germanium and other cubic channels", "design": {"channel": "GaP", "host": "Si", "guest": "Ca", "share": 0.4, "nitrogen": 0}, "what": "one periodic stack of amorphous Si₀.₆Ca₀.₄O₁.₆ and GaP(001), with two interfaces", "formula": "Ca20Ga48O92P40Si30", "method": "A stack is periodic, with two abrupt interfaces on GaP(001), and has no native oxide, interlayer, hydrogen or fixed charge. Both of the channel's faces end in Ga. The insulator has just enough extra anions to take the electrons of the faces' cut bonds. The insulator was melted and quenched between the faces by the learned potential PET-MAD, with every mass set to 25 u, under restraints that keep the channel whole, its back bonds free of anions, the anions apart and the film unpolarised. Then r²SCAN relaxed it for up to about eight steps at one k-point, with the channel's inner planes held, and lined up the two sides by the potentials at their atoms. The insulator's edges are medians over 6 cells of the glass alone, which PET-MAD quenched and r²SCAN relaxed. They are from PBE0 with 1/ε∞ of exact exchange, in one snapshot of PET-MAD's zero-point and 300 K vibrations. The channel's edges are HSE06's at r²SCAN's lattice, with the valence edge raised as spin–orbit coupling raises r²SCAN's. The code is our DFT code, but for the channel's lattice and spin–orbit shift and the glass's ε∞, which are VASP's.", "check_against_measurements": {"summary": "This method failed its check, against internal photoemission from one group on 12 channels and photoemission from seven groups on silicon. Between channels, a change in the insulator's conduction edge over the channel's valence edge was 0.68 eV off (root mean square), where 0.5 was allowed and predicting no change gives 0.70. A change of insulator was 0.69 eV off for electrons, against 0.64, and 0.87 for holes, against 0.92. Without silica, both were about twice as far off as predicting no change. Against internal photoemission, the conduction edges of insulators other than silica lay 0.5 eV too low on silicon, on average, and 0.5 eV too high on germanium. Barriers for holes were 0.7 eV too high on average, and Al₂O₃'s and HfO₂'s on silicon 0.9 to 2.3 eV too high. Nine of the alloy channels weren't compared, SiGe among them. The channel's gap, which the barrier for electrons subtracts, is unchecked, as are the density, the permittivity and the bonds.", "properties": {}}, "caveats": ["The potential feels no long-range field, and it sets where the ions near the interface end up, and so the interface's dipole. Melting eight pairs again in r²SCAN moved their mean barriers by up to 0.7 eV, and the standard errors leave that out.", "A stack has a gap if r²SCAN gives it over 0.3 eV at its one k-point. The others are averaged in, and the mean is unsound if they are the majority.", "By our own rule, a cell is partly crystallised if its cations' strongest Bragg peak is over half a perfect crystal's. Glassy ones have 0.15 to 0.4 of it, and some lie between.", "The hybrid's gaps of these glasses can miss those of real films by about 2 eV either way. Silica's is 9.9 eV against a measured 8.9 (Afanas'ev and Stesmans, 2000)."], "this_stack": {"electron_barrier_ev": 1.86, "hole_barrier_ev": 3.788, "r2scan_gap_at_one_k_point_ev": 2.155}, "mean_of_all_stacks": {"electron_barrier_ev": 2.4, "hole_barrier_ev": 3.248, "percent_with_a_gap": 100.0}, "partly_crystallised": false, "strongest_bragg_peak_of_the_cations": 0.154, "mean_atom_of_the_channel_faces": {"bonds_to_insulator_anions": 2.0, "bonds_to_insulator_cations": 0.062, "bonds_along_the_face": 0.0, "share_with_under_four_bonds": 0.062}, "largest_force_left_ev_angstrom": 0.123, "quench_ps": 13.8, "structure_from_learned_potential": {"lattice_angstrom": [[10.9, 0.0, 0.0], [0.0, 10.9, 0.0], [0.0, 0.0, 32.692]], "sites_fractional": [["Ga", 0.0068, 0.9841, 0.4097], ["Ga", 0.2115, 0.2283, 0.4151], ["Ga", 0.0028, 0.4907, 0.4165], ["Ga", 0.2661, 0.7682, 0.4378], ["Ga", 0.4903, 0.0158, 0.4185], ["Ga", 0.8028, 0.265, 0.4203], ["Ga", 0.4794, 0.4894, 0.4069], ["Ga", 0.78, 0.7982, 0.4214], ["P", 0.1191, 0.3717, 0.371], ["P", 0.3697, 0.1356, 0.3751], ["P", 0.1412, 0.8574, 0.3756], ["P", 0.37, 0.643, 0.3777], ["P", 0.6359, 0.3698, 0.3798], ["P", 0.8862, 0.1276, 0.3732], ["P", 0.6242, 0.8864, 0.3784], ["P", 0.8764, 0.6346, 0.3804], ["Ga", 0.0001, 0.2498, 0.3299], ["Ga", 0.2513, 0.9978, 0.3346], ["Ga", 0.002, 0.7476, 0.335], ["Ga", 0.2522, 0.5044, 0.3342], ["Ga", 0.5029, 0.2535, 0.3344], ["Ga", 0.7488, 0.0037, 0.3344], ["Ga", 0.5041, 0.7559, 0.3349], ["Ga", 0.7535, 0.5058, 0.3367], ["P", 0.125, 0.125, 0.2917], ["P", 0.375, 0.375, 0.2917], ["P", 0.125, 0.625, 0.2917], ["P", 0.375, 0.875, 0.2917], ["P", 0.625, 0.125, 0.2917], ["P", 0.875, 0.375, 0.2917], ["P", 0.625, 0.625, 0.2917], ["P", 0.875, 0.875, 0.2917], ["Ga", 0.0, 0.0, 0.2501], ["Ga", 0.25, 0.25, 0.2501], ["Ga", 0.0, 0.5, 0.2501], ["Ga", 0.25, 0.75, 0.2501], ["Ga", 0.5, 0.0, 0.2501], ["Ga", 0.75, 0.25, 0.2501], ["Ga", 0.5, 0.5, 0.2501], ["Ga", 0.75, 0.75, 0.2501], ["P", 0.125, 0.375, 0.2084], ["P", 0.375, 0.125, 0.2084], ["P", 0.125, 0.875, 0.2084], ["P", 0.375, 0.625, 0.2084], ["P", 0.625, 0.375, 0.2084], ["P", 0.875, 0.125, 0.2084], ["P", 0.625, 0.875, 0.2084], ["P", 0.875, 0.625, 0.2084], ["Ga", 0.0, 0.25, 0.1667], ["Ga", 0.25, 0.0, 0.1667], ["Ga", 0.0, 0.75, 0.1667], ["Ga", 0.25, 0.5, 0.1667], ["Ga", 0.5, 0.25, 0.1667], ["Ga", 0.75, 0.0, 0.1667], ["Ga", 0.5, 0.75, 0.1667], ["Ga", 0.75, 0.5, 0.1667], ["P", 0.125, 0.125, 0.125], ["P", 0.375, 0.375, 0.125], ["P", 0.125, 0.625, 0.125], ["P", 0.375, 0.875, 0.125], ["P", 0.625, 0.125, 0.125], ["P", 0.875, 0.375, 0.125], ["P", 0.625, 0.625, 0.125], ["P", 0.875, 0.875, 0.125], ["Ga", 0.9982, 0.0052, 0.0824], ["Ga", 0.2595, 0.238, 0.083], ["Ga", 0.0074, 0.4961, 0.0856], ["Ga", 0.2508, 0.745, 0.082], ["Ga", 0.5031, 0.9969, 0.0794], ["Ga", 0.7484, 0.2483, 0.0828], ["Ga", 0.4982, 0.5026, 0.0828], ["Ga", 0.7409, 0.7559, 0.0842], ["P", 0.1308, 0.3632, 0.0455], ["P", 0.3814, 0.1219, 0.0347], ["P", 0.1253, 0.8768, 0.0435], ["P", 0.3688, 0.6131, 0.0375], ["P", 0.6254, 0.3781, 0.043], ["P", 0.8686, 0.1264, 0.0373], ["P", 0.6174, 0.8617, 0.0347], ["P", 0.8791, 0.6311, 0.0514], ["Ga", 0.9965, 0.2657, 0.0004], ["Ga", 0.2678, 0.9656, 0.9983], ["Ga", 0.9752, 0.7662, 0.0078], ["Ga", 0.2604, 0.4582, 0.9983], ["Ga", 0.4929, 0.2807, 0.996], ["Ga", 0.7631, 0.9746, 0.9968], ["Ga", 0.4747, 0.7372, 0.9894], ["Ga", 0.7661, 0.5067, 0.0097], ["O", 0.8871, 0.8752, 0.9758], ["O", 0.2783, 0.0893, 0.5029], ["Si", 0.8633, 0.8476, 0.7455], ["O", 0.7364, 0.776, 0.7337], ["O", 0.9264, 0.1006, 0.6609], ["O", 0.6719, 0.9927, 0.5113], ["Ca", 0.1034, 0.3008, 0.6315], ["Ca", 0.4051, 0.7984, 0.5851], ["Si", 0.8286, 0.3986, 0.6443], ["O", 0.9269, 0.5257, 0.9163], ["O", 0.5321, 0.6289, 0.7756], ["O", 0.9583, 0.8745, 0.7085], ["O", 0.287, 0.9695, 0.5699], ["Si", 0.3604, 0.0356, 0.7498], ["O", 0.0602, 0.2055, 0.9529], ["O", 0.0438, 0.6609, 0.9697], ["O", 0.8883, 0.3949, 0.4435], ["Ca", 0.1888, 0.7808, 0.9207], ["O", 0.7119, 0.0233, 0.9432], ["Ca", 0.0199, 0.3455, 0.7341], ["O", 0.2052, 0.8556, 0.8473], ["O", 0.6469, 0.3737, 0.759], ["Ca", 0.0908, 0.7112, 0.8113], ["O", 0.903, 0.6398, 0.6066], ["O", 0.1723, 0.9855, 0.9508], ["Si", 0.1501, 0.9957, 0.5917], ["O", 0.1551, 0.1413, 0.5752], ["O", 0.9003, 0.304, 0.8656], ["Si", 0.9878, 0.3845, 0.834], ["O", 0.8988, 0.3691, 0.7913], ["Si", 0.799, 0.1545, 0.6771], ["O", 0.3322, 0.4139, 0.7455], ["O", 0.503, 0.0021, 0.7471], ["O", 0.3706, 0.0317, 0.8493], ["O", 0.2412, 0.9973, 0.7751], ["O", 0.0056, 0.7437, 0.8831], ["Ca", 0.5844, 0.189, 0.7332], ["O", 0.4282, 0.8251, 0.8091], ["Ca", 0.6639, 0.5396, 0.9122], ["O", 0.6169, 0.2492, 0.9582], ["Si", 0.5918, 0.6232, 0.5437], ["O", 0.0934, 0.4727, 0.5999], ["Si", 0.3137, 0.6279, 0.5231], ["O", 0.659, 0.605, 0.5879], ["Ca", 0.4737, 0.3581, 0.517], ["O", 0.2936, 0.6296, 0.7825], ["Si", 0.2438, 0.449, 0.4662], ["O", 0.2764, 0.5974, 0.7001], ["O", 0.2849, 0.6043, 0.8978], ["Si", 0.4165, 0.7178, 0.7758], ["Ca", 0.5257, 0.1748, 0.6281], ["O", 0.4413, 0.6046, 0.5514], ["O", 0.8624, 0.4045, 0.5954], ["O", 0.3515, 0.9341, 0.4434], ["O", 0.6907, 0.7791, 0.4674], ["O", 0.5052, 0.5793, 0.8644], ["Si", 0.7086, 0.8459, 0.5115], ["O", 0.63, 0.5154, 0.5134], ["O", 0.5081, 0.6726, 0.674], ["Ca", 0.9118, 0.8832, 0.6387], ["Ca", 0.6042, 0.8795, 0.6922], ["O", 0.8123, 0.1975, 0.727], ["Ca", 0.6552, 0.5824, 0.7191], ["O", 0.4888, 0.0986, 0.9139], ["O", 0.5915, 0.7734, 0.537], ["O", 0.1414, 0.0783, 0.4375], ["Ca", 0.0919, 0.0349, 0.7149], ["O", 0.6972, 0.1819, 0.8846], ["O", 0.9489, 0.5403, 0.5341], ["Si", 0.7692, 0.2528, 0.8497], ["Si", 0.374, 0.7039, 0.6889], ["O", 0.4447, 0.9813, 0.6365], ["Si", 0.4224, 0.6587, 0.8961], ["Ca", 0.0221, 0.7633, 0.5281], ["Si", 0.6583, 0.1292, 0.491], ["O", 0.0387, 0.9107, 0.583], ["O", 0.923, 0.4248, 0.986], ["O", 0.3662, 0.1895, 0.7536], ["Ca", 0.1408, 0.0955, 0.8272], ["O", 0.2464, 0.1645, 0.9015], ["O", 0.4087, 0.8088, 0.8862], ["Si", 0.3179, 0.9512, 0.6585], ["O", 0.3955, 0.2049, 0.5665], ["Ca", 0.4813, 0.4351, 0.8145], ["Si", 0.231, 0.994, 0.4678], ["Si", 0.3278, 0.2859, 0.7167], ["Si", 0.3871, 0.147, 0.8814], ["Si", 0.122, 0.1017, 0.9249], ["O", 0.2701, 0.4845, 0.5144], ["O", 0.8026, 0.9832, 0.7601], ["O", 0.9864, 0.535, 0.8423], ["O", 0.3463, 0.6815, 0.4781], ["Si", 0.6286, 0.1372, 0.9269], ["O", 0.1206, 0.3268, 0.8336], ["O", 0.3926, 0.7833, 0.7314], ["O", 0.2337, 0.7148, 0.5512], ["O", 0.7154, 0.6006, 0.9702], ["O", 0.0336, 0.0495, 0.8891], ["O", 0.4385, 0.2709, 0.6839], ["Si", 0.7585, 0.6454, 0.6222], ["O", 0.9038, 0.8944, 0.4397], ["O", 0.7779, 0.1639, 0.8093], ["Ca", 0.8892, 0.9111, 0.9089], ["O", 0.6969, 0.3804, 0.835], ["O", 0.7827, 0.6633, 0.8699], ["Si", 0.3488, 0.8817, 0.8473], ["O", 0.1603, 0.8675, 0.4776], ["O", 0.3072, 0.7998, 0.6563], ["O", 0.3032, 0.0097, 0.7029], ["O", 0.4124, 0.2788, 0.8611], ["O", 0.0012, 0.131, 0.771], ["O", 0.3485, 0.8385, 0.9741], ["O", 0.6763, 0.0712, 0.6749], ["O", 0.7813, 0.1799, 0.4676], ["O", 0.8325, 0.8204, 0.5347], ["Si", 0.2918, 0.1145, 0.5514], ["O", 0.104, 0.5195, 0.7542], ["Si", 0.7543, 0.4248, 0.7885], ["Ca", 0.2595, 0.3929, 0.9003], ["O", 0.919, 0.7935, 0.7875], ["O", 0.7514, 0.5254, 0.6556], ["Si", 0.922, 0.6234, 0.8786], ["O", 0.1979, 0.309, 0.4639], ["O", 0.6341, 0.2386, 0.5238], ["O", 0.4971, 0.6564, 0.9394], ["O", 0.7404, 0.2778, 0.6524], ["O", 0.9473, 0.3777, 0.6718], ["O", 0.1897, 0.2644, 0.6993], ["Si", 0.2438, 0.5369, 0.7448], ["Ca", 0.8052, 0.3977, 0.5107], ["O", 0.5464, 0.1206, 0.4576], ["O", 0.3888, 0.4321, 0.4493], ["O", 0.1435, 0.4585, 0.9538], ["Ca", 0.7092, 0.7259, 0.8074], ["O", 0.7359, 0.7758, 0.6428], ["O", 0.7747, 0.5634, 0.7782], ["Si", 0.8549, 0.118, 0.7688], ["Si", 0.9664, 0.5172, 0.582], ["Si", 0.0085, 0.5199, 0.958], ["O", 0.184, 0.9999, 0.6408], ["O", 0.373, 0.3682, 0.9687], ["O", 0.146, 0.5447, 0.4455]]}, "structure_after_r2scan": {"lattice_angstrom": [[10.9, 0.0, 0.0], [0.0, 10.9, 0.0], [0.0, 0.0, 32.692]], "sites_fractional": [["Ga", 0.0019, 0.9808, 0.4093], ["Ga", 0.2077, 0.2276, 0.4148], ["Ga", 0.9992, 0.4884, 0.4153], ["Ga", 0.2649, 0.7635, 0.4353], ["Ga", 0.4866, 0.0197, 0.4202], ["Ga", 0.7906, 0.2674, 0.4239], ["Ga", 0.4777, 0.4892, 0.4077], ["Ga", 0.7807, 0.7921, 0.4214], ["P", 0.1172, 0.3703, 0.3706], ["P", 0.3682, 0.1362, 0.3754], ["P", 0.1378, 0.857, 0.3749], ["P", 0.3696, 0.6418, 0.3776], ["P", 0.6331, 0.3709, 0.3802], ["P", 0.8789, 0.1287, 0.3763], ["P", 0.6224, 0.8876, 0.3807], ["P", 0.8759, 0.6334, 0.3796], ["Ga", 0.9956, 0.2464, 0.3307], ["Ga", 0.25, 0.9972, 0.3343], ["Ga", 0.0008, 0.7469, 0.3341], ["Ga", 0.251, 0.5035, 0.334], ["Ga", 0.502, 0.253, 0.3343], ["Ga", 0.7469, 0.0027, 0.3352], ["Ga", 0.5045, 0.757, 0.3353], ["Ga", 0.7525, 0.5047, 0.3362], ["P", 0.125, 0.125, 0.2917], ["P", 0.375, 0.375, 0.2917], ["P", 0.125, 0.625, 0.2917], ["P", 0.375, 0.875, 0.2917], ["P", 0.625, 0.125, 0.2917], ["P", 0.875, 0.375, 0.2917], ["P", 0.625, 0.625, 0.2917], ["P", 0.875, 0.875, 0.2917], ["Ga", 0.0, 0.0, 0.2501], ["Ga", 0.25, 0.25, 0.2501], ["Ga", 0.0, 0.5, 0.2501], ["Ga", 0.25, 0.75, 0.2501], ["Ga", 0.5, 0.0, 0.2501], ["Ga", 0.75, 0.25, 0.2501], ["Ga", 0.5, 0.5, 0.2501], ["Ga", 0.75, 0.75, 0.2501], ["P", 0.125, 0.375, 0.2084], ["P", 0.375, 0.125, 0.2084], ["P", 0.125, 0.875, 0.2084], ["P", 0.375, 0.625, 0.2084], ["P", 0.625, 0.375, 0.2084], ["P", 0.875, 0.125, 0.2084], ["P", 0.625, 0.875, 0.2084], ["P", 0.875, 0.625, 0.2084], ["Ga", 0.0, 0.25, 0.1667], ["Ga", 0.25, 0.0, 0.1667], ["Ga", 0.0, 0.75, 0.1667], ["Ga", 0.25, 0.5, 0.1667], ["Ga", 0.5, 0.25, 0.1667], ["Ga", 0.75, 0.0, 0.1667], ["Ga", 0.5, 0.75, 0.1667], ["Ga", 0.75, 0.5, 0.1667], ["P", 0.125, 0.125, 0.125], ["P", 0.375, 0.375, 0.125], ["P", 0.125, 0.625, 0.125], ["P", 0.375, 0.875, 0.125], ["P", 0.625, 0.125, 0.125], ["P", 0.875, 0.375, 0.125], ["P", 0.625, 0.625, 0.125], ["P", 0.875, 0.875, 0.125], ["Ga", 0.9973, 0.005, 0.0821], ["Ga", 0.2593, 0.2382, 0.083], ["Ga", 0.0048, 0.4982, 0.0855], ["Ga", 0.2493, 0.7472, 0.082], ["Ga", 0.5014, 0.9975, 0.0789], ["Ga", 0.7483, 0.2486, 0.0827], ["Ga", 0.4989, 0.5021, 0.0825], ["Ga", 0.7398, 0.7568, 0.0837], ["P", 0.1275, 0.3629, 0.0462], ["P", 0.3793, 0.1223, 0.0333], ["P", 0.1217, 0.8756, 0.0423], ["P", 0.3692, 0.6167, 0.0377], ["P", 0.6276, 0.3785, 0.0418], ["P", 0.8677, 0.1271, 0.0369], ["P", 0.6148, 0.8621, 0.0336], ["P", 0.8763, 0.6319, 0.05], ["Ga", 0.9942, 0.2678, 0.0002], ["Ga", 0.2617, 0.9663, 0.9966], ["Ga", 0.9699, 0.7678, 0.0056], ["Ga", 0.2589, 0.4624, 0.0013], ["Ga", 0.4938, 0.2813, 0.9955], ["Ga", 0.7586, 0.9788, 0.9957], ["Ga", 0.4686, 0.7411, 0.9877], ["Ga", 0.7665, 0.5072, 0.007], ["O", 0.8813, 0.8786, 0.9743], ["O", 0.2708, 0.089, 0.4994], ["Si", 0.8429, 0.8373, 0.7422], ["O", 0.7151, 0.7666, 0.7315], ["O", 0.9102, 0.0766, 0.6591], ["O", 0.6715, 0.9774, 0.5033], ["Ca", 0.111, 0.3129, 0.626], ["Ca", 0.3926, 0.8044, 0.5805], ["Si", 0.8256, 0.3905, 0.6397], ["O", 0.9428, 0.5118, 0.9121], ["O", 0.5093, 0.6283, 0.7736], ["O", 0.9455, 0.8505, 0.7065], ["O", 0.2682, 0.9748, 0.5666], ["Si", 0.3472, 0.0482, 0.7446], ["O", 0.0519, 0.2062, 0.9521], ["O", 0.0345, 0.6633, 0.9663], ["O", 0.8852, 0.3957, 0.4438], ["Ca", 0.1704, 0.7813, 0.9178], ["O", 0.7025, 0.0301, 0.9427], ["Ca", 0.0156, 0.3346, 0.7303], ["O", 0.1873, 0.8485, 0.8432], ["O", 0.6248, 0.3725, 0.7514], ["Ca", 0.068, 0.7084, 0.8071], ["O", 0.8914, 0.6411, 0.6073], ["O", 0.1634, 0.9856, 0.9494], ["Si", 0.1315, 0.9975, 0.5888], ["O", 0.1273, 0.1399, 0.5695], ["O", 0.8867, 0.2999, 0.8573], ["Si", 0.97, 0.3783, 0.824], ["O", 0.8757, 0.3641, 0.7828], ["Si", 0.7853, 0.1432, 0.6712], ["O", 0.3213, 0.4283, 0.7372], ["O", 0.489, 0.0107, 0.7431], ["O", 0.3468, 0.0304, 0.8481], ["O", 0.2295, 0.0094, 0.7705], ["O", 0.9823, 0.736, 0.8785], ["Ca", 0.568, 0.1932, 0.722], ["O", 0.4079, 0.8298, 0.8043], ["Ca", 0.642, 0.5212, 0.9114], ["O", 0.6043, 0.2594, 0.9517], ["Si", 0.5792, 0.6133, 0.5423], ["O", 0.0901, 0.4884, 0.5982], ["Si", 0.3054, 0.6257, 0.5218], ["O", 0.6527, 0.5917, 0.5852], ["Ca", 0.4615, 0.3343, 0.5118], ["O", 0.2698, 0.6395, 0.7758], ["Si", 0.2366, 0.447, 0.4652], ["O", 0.2483, 0.6137, 0.6943], ["O", 0.2732, 0.6086, 0.9009], ["Si", 0.3975, 0.7219, 0.7711], ["Ca", 0.5247, 0.1769, 0.6132], ["O", 0.4301, 0.6055, 0.5516], ["O", 0.8615, 0.4094, 0.591], ["O", 0.349, 0.9313, 0.4423], ["O", 0.7054, 0.7516, 0.4688], ["O", 0.483, 0.5689, 0.8639], ["Si", 0.7075, 0.8323, 0.5107], ["O", 0.6127, 0.5002, 0.5128], ["O", 0.4868, 0.6677, 0.6688], ["Ca", 0.8975, 0.8627, 0.6346], ["Ca", 0.5898, 0.8802, 0.6909], ["O", 0.7923, 0.1944, 0.7206], ["Ca", 0.6312, 0.5781, 0.7151], ["O", 0.4811, 0.0972, 0.9097], ["O", 0.5859, 0.7637, 0.5346], ["O", 0.1367, 0.0759, 0.4353], ["Ca", 0.0745, 0.0158, 0.7094], ["O", 0.6908, 0.1754, 0.8803], ["O", 0.9457, 0.5563, 0.5329], ["Si", 0.7559, 0.2432, 0.8431], ["Si", 0.3558, 0.7104, 0.6834], ["O", 0.4317, 0.9929, 0.6296], ["Si", 0.4105, 0.6607, 0.895], ["Ca", 0.0148, 0.7693, 0.5237], ["Si", 0.6417, 0.1219, 0.4962], ["O", 0.0277, 0.9029, 0.5817], ["O", 0.9231, 0.4273, 0.9854], ["O", 0.3566, 0.2022, 0.746], ["Ca", 0.1189, 0.0975, 0.8211], ["O", 0.2401, 0.1711, 0.9028], ["O", 0.3956, 0.8075, 0.8816], ["Si", 0.3075, 0.9643, 0.653], ["O", 0.3602, 0.218, 0.564], ["Ca", 0.4621, 0.4308, 0.8104], ["Si", 0.2262, 0.9903, 0.4649], ["Si", 0.3209, 0.2989, 0.7086], ["Si", 0.3736, 0.1461, 0.879], ["Si", 0.1148, 0.1037, 0.9238], ["O", 0.2639, 0.4821, 0.5133], ["O", 0.784, 0.978, 0.7497], ["O", 0.9741, 0.5256, 0.8362], ["O", 0.3427, 0.6795, 0.4772], ["Si", 0.6194, 0.1399, 0.9232], ["O", 0.0957, 0.3121, 0.8154], ["O", 0.3834, 0.7872, 0.7262], ["O", 0.2242, 0.7156, 0.5486], ["O", 0.7188, 0.5916, 0.9648], ["O", 0.0287, 0.0503, 0.8875], ["O", 0.4302, 0.2822, 0.6756], ["Si", 0.7448, 0.6359, 0.6211], ["O", 0.9012, 0.8919, 0.4411], ["O", 0.7678, 0.1493, 0.8041], ["Ca", 0.8801, 0.9144, 0.9072], ["O", 0.6764, 0.3644, 0.8272], ["O", 0.767, 0.6274, 0.8672], ["Si", 0.3298, 0.8802, 0.8435], ["O", 0.1556, 0.8647, 0.4752], ["O", 0.2964, 0.8124, 0.6514], ["O", 0.2916, 0.0166, 0.6982], ["O", 0.4003, 0.2776, 0.8586], ["O", 0.9833, 0.1199, 0.7627], ["O", 0.3417, 0.8396, 0.9722], ["O", 0.6581, 0.068, 0.6681], ["O", 0.7504, 0.2109, 0.476], ["O", 0.8237, 0.8192, 0.5389], ["Si", 0.2669, 0.1193, 0.5475], ["O", 0.0858, 0.5181, 0.7484], ["Si", 0.7322, 0.417, 0.7818], ["Ca", 0.278, 0.398, 0.9078], ["O", 0.8919, 0.7936, 0.7866], ["O", 0.7439, 0.5135, 0.6533], ["Si", 0.9104, 0.6067, 0.8752], ["O", 0.1893, 0.3071, 0.464], ["O", 0.6005, 0.1942, 0.5375], ["O", 0.4923, 0.6613, 0.9371], ["O", 0.7395, 0.2671, 0.6442], ["O", 0.9446, 0.3658, 0.6664], ["O", 0.1839, 0.2772, 0.6915], ["Si", 0.2235, 0.5448, 0.738], ["Ca", 0.8079, 0.4152, 0.5094], ["O", 0.53, 0.126, 0.462], ["O", 0.3802, 0.4268, 0.4476], ["O", 0.1455, 0.4595, 0.9565], ["Ca", 0.6923, 0.7149, 0.8068], ["O", 0.7163, 0.7641, 0.6421], ["O", 0.7497, 0.5576, 0.7748], ["Si", 0.8367, 0.1108, 0.7611], ["Si", 0.9619, 0.5281, 0.5806], ["Si", 0.0092, 0.5187, 0.9563], ["O", 0.1708, 0.0116, 0.6371], ["O", 0.3745, 0.3763, 0.9709], ["O", 0.14, 0.5442, 0.445]]}, "definitions": "The barrier for holes is the channel's valence edge less the insulator's, and that for electrons is the insulator's conduction edge less the channel's. By our own rule, the glass's valence edge passes over one filled level for every 20 anions, which in oxides usually puts it 0.2 to 0.7 eV under the highest, and with nitrogen can put it further. Its conduction edge passes over up to as many empty levels that are spread over fewer than ten atoms.", "run_times": ["r²SCAN and HSE06 on the channel's crystal in our DFT code (8 atoms): 15 s on 16 vCPUs (AMD EPYC).", "melt, quench and vibrations of the glass with PET-MAD, 6 runs (117 atoms): 1,856 to 2,880 s each on 4 vCPUs (AMD EPYC).", "r²SCAN relaxation of the glass in our DFT code, 6 runs (117 atoms): 149 to 402 s each on 16 vCPUs (AMD EPYC).", "levels of the glass in our DFT code, once with HSE06 and twice with dielectric-dependent PBE0, 6 runs (117 atoms): 276 to 575 s each on 16 vCPUs (AMD EPYC).", "melt and quench of the insulator on the channel with PET-MAD, 10 runs (230 atoms): 533 to 1,181 s each on 16 vCPUs (AMD EPYC, Intel Xeon).", "r²SCAN relaxation of the stack in our DFT code, 10 runs (230 atoms): 179 to 466 s each on 16 vCPUs (Intel Xeon)."]}